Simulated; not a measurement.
{"formula": "SrCaFe2O5", "space_group": "Pna2_1", "property": "altermagnetism and spin splitting", "method": {"name": "r²SCAN+U (U = 2.5 eV on Fe)", "program": "dft", "known_error": "Its classing of a given order agreed with a second analysis for all 137 antiferromagnets in our tests, and r²SCAN overstated the largest splitting by 40% in the one metal that we set against photoemission (Yang et al., arXiv:2405.12575)."}, "notes": ["The remaining notes are on the crystal's structure and ground state.", "In our tests on oxides, the gap in r²SCAN with a U missed measured ones by 0.5 eV on average, and was about as often too wide as too narrow.", "r²SCAN+U can choose the wrong magnetic order, or give one to a crystal that really has none."], "values": {"is_altermagnet": true, "largest_spin_moment_within_a_sphere_μB": 3.88, "wave_type": "d", "mean_splitting_in_the_top_1_eV_of_filled_states_eV": 0.009, "mean_splitting_in_the_bottom_1_eV_of_empty_states_eV": 0.008, "largest_splitting_in_those_filled_states_eV": 0.084, "is_clearly_below_other_sorts_of_order": true, "best_other_order_less_best_altermagnet_meV_per_magnetic_atom": 16}, "structure": {"cell": {"a": 5.48, "b": 5.655, "c": 15.115}, "sites": [["Sr", "4a", 0.0112, 0.017, 0], ["Ca", "4a", 0.0097, 0.0272, 0.2845], ["Fe", "4a", 0.0061, 0.5004, 0.8837], ["Fe", "4a", 0.0493, 0.5694, 0.1438], ["O", "4a", 0.0018, 0.5456, 0.5297], ["O", "4a", 0.0375, 0.5755, 0.7485], ["O", "4a", 0.1079, 0.1298, 0.6491], ["O", "4a", 0.242, 0.2501, 0.3964], ["O", "4a", 0.2452, 0.7474, 0.3733]], "relaxed_in": "r²SCAN+U (U = 2.5 eV on Fe)", "starting_structure": "a calculated one from the Open Quantum Materials Database"}, "ground_state": {"method": "r²SCAN+U", "program": "dft", "energy_above_hull_meV_per_atom": 0, "magnetic_order": "antiferromagnetic"}, "notes_on_the_results": {"notes": ["In the calculated order, spins are opposed in all of the Fe2–Fe2 pairs at 3.42 Å and in all of the Fe1–Fe2 pairs at 3.66 Å. An element's sites are numbered as they come in the structure. The real crystal's pattern can be another.", "It is an altermagnet, of d-wave type. No translation or inversion takes one spin's atoms to the other's, but a glide reflection does. So the two spins' bands are split, with a sign that changes across two surfaces through Γ. Of the orders that were searched, the best that isn't an altermagnet lies 45 meV per Fe higher. That compares the best order of each sort on the structure and k-points of the search's rougher runs, and so leaves out what each gains by relaxing. An order that alternates from cell to cell is no altermagnet. For each of the 7 distinct ways to double the cell, the one that is most like this order was also run, with no atom moved from this order's own relaxed structure. The lowest of those, which alternates across the (001) planes, lies 16 meV per Fe higher. The energy that is given for the best other order counts the lowest of the doubled cells too.", "The splittings leave out spin–orbit coupling, and are between each band and the same band of the other spin at its k-point. A mean splitting is over a mesh of 251 k-points that is skewed to keep off the planes where symmetry allows no splitting. The largest splitting found in the top 1 eV of the filled states is 0.084 eV, between −1.08 and −0.99 eV from the valence top, at a point near k = (0.17, 0.2, 0). Bands are paired in order of energy, which understates a splitting where they cross. Here k is in the reciprocal axes of the conventional cell."]}, "run_times": {"this_property": ["r²SCAN+U single point with band energies (36 atoms, 100 k-points, bands at 125 k-points, spin-polarised): 5.7 min on 16 vCPUs (Intel Xeon).", "r²SCAN+U single point, 8 runs (spin-polarised): from 54 s to 91 s (both of those: 72 atoms, 32 k-points) on 16 vCPUs, summing to 9.8 min.", "Together these used 4.1 vCPU-hours."]}}